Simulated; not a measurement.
{"formula": "Na4FeAl3O8", "space_group": "P1", "property": "orbital make-up of the electronic states", "method": {"name": "r²SCAN+U (U = 2.5 eV on Fe), with Löwdin's projections of the states", "program": "our DFT code", "known_error": "In our tests on eleven compounds of Cr to Ni, VASP's U, which acts on other orbitals than our DFT code's, gave the d states 1 to 9 points more of the valence edge, in one made the lowest empty state another band's, and moved the d states' centre up by up to 0.4 eV and the anion's p down by up to 0.6 in the five where those were compared, while another choice of orbitals often changes a share by 10 to 60% of itself."}, "notes": ["Our DFT code projects the states on free atoms' orbitals, made orthogonal by Löwdin's method, and our own script averages over energy, so counts and shares are approximate.", "A shell's centre is the mean energy of the middle 80% of its filled states, over all its element's atoms, and its marks are the means around their 10% and 90% points. Its count includes its share of the bonds, so a formally empty shell has one too.", "What a shell has below the lowest energy that is counted, as in the 2s bands of N, O and F, is left out, so its count can be short.", "Energies are from the valence-band top, and states are counted down to −12 eV. A shell may have gaps between its marks, so its centre is a mean and needn't be a level. Weight in a distant band can pull a mark far out, and the centre too.", "The U lowers the filled states of the shell that it acts on and raises the empty ones, so these figures depend on its size.", "The shares of the highest filled and the lowest empty state are means over any states that are degenerate with them. Those within 0.3 eV can differ, since a flatter band nearby can outweigh that state.", "The rest of the states lies in shells that aren't named, such as most elements' outer s, or in no orbital, as between the atoms. Most metals' empty p shells aren't projected on, so their neighbours' counts and shares take in part of that weight.", "The remaining notes are on the crystal's structure and ground state.", "In our tests on oxides, the gap in r²SCAN with a U missed measured ones by 0.5 eV on average, and was about as often too wide as too narrow.", "r²SCAN+U can choose the wrong magnetic order, or give one to a crystal that really has none."], "caution": "The crystal's structure or ground state is in some doubt; see the notes after the results.", "values": {"filled_shells": {"Fe 3d": {"electrons_per_atom": 5.7, "centre_eV": -4.71, "lower_mark_eV": -6.0, "upper_mark_eV": -0.9}, "Al 3p": {"electrons_per_atom": 0.7, "centre_eV": -3.0, "lower_mark_eV": -4.3, "upper_mark_eV": -1.5}, "O 2p": {"electrons_per_atom": 5.3, "centre_eV": -2.0, "lower_mark_eV": -4.2, "upper_mark_eV": -0.6}}, "shares_within_0.3_eV_of_the_valence_band_top_percent": {"O 2p": 82, "Fe 3d": 14, "Al 3p": 1, "the rest": 3}, "shares_within_0.3_eV_of_the_conduction_band_bottom_percent": {"Fe 3d": 85, "O 2p": 11, "Al 3p": 1, "the rest": 3}, "shares_of_the_highest_filled_state_percent": {"O 2p": 83, "Fe 3d": 14, "the rest": 3}, "shares_of_the_lowest_empty_state_percent": {"Fe 3d": 87, "O 2p": 8, "Al 3p": 2, "the rest": 2}, "other_spins_edge_below_the_valence_band_top_eV": 0.38, "other_spins_edge_above_the_conduction_band_bottom_eV": 0.33, "top_and_bottom_have_opposite_spins": true}, "structure": {"cell": {"a": 5.24, "b": 5.463, "c": 7.051, "alpha": 90.03, "beta": 89.93, "gamma": 89.9}, "sites": [["Na", "1a", 0, 0, 0], ["Na", "1a", 0.0024, 0.4913, 0.2608], ["Na", "1a", 0.4939, 0.8528, 0.7612], ["Na", "1a", 0.4982, 0.3593, 0.512], ["Fe", "1a", 0.4816, 0.864, 0.257], ["Al", "1a", 0.4845, 0.3646, 1.0049], ["Al", "1a", 0.9796, 0.9923, 0.5136], ["Al", "1a", 0.9846, 0.4918, 0.7572], ["O", "1a", 0.0554, 0.3024, 0.5598], ["O", "1a", 0.0585, 0.8014, 0.7073], ["O", "1a", 0.1285, 0.8968, 0.3017], ["O", "1a", 0.1555, 0.3978, 0.9593], ["O", "1a", 0.5575, 0.0519, 0.0404], ["O", "1a", 0.5562, 0.5297, 0.2143], ["O", "1a", 0.6474, 0.9696, 0.4767], ["O", "1a", 0.6558, 0.4687, 0.8066]], "relaxed_in": "r²SCAN+U (U = 2.5 eV on Fe)", "starting_structure": "a calculated one from the Materials Project"}, "ground_state": {"method": "r²SCAN+U", "program": "our DFT code", "energy_above_hull_meV_per_atom": 15, "magnetic_order": "ferromagnetic", "kind_of_order_is_decided_in_this_method": false}, "notes_on_the_results": {"notes": ["The remaining notes are on the crystal's structure and ground state.", "The magnetic order is undecided, since the lowest states are too close to rank with confidence."]}, "run_times": {"this_property": ["Our DFT code, r²SCAN+U single point with density of states (16 atoms, 100 k-points, 880-point k-mesh for the density of states, spin-polarised): 3.9 min on 16 vCPUs (Intel Xeon)."]}}